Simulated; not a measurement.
{"formula": "Ce2AgBr8", "space_group": "C2/m", "property": "band gap", "method": {"name": "HSE06, without phonons or spin–orbit coupling", "program": "dft", "known_error": "We have no test on such magnets, and in our tests on 44 magnetic insulators of 3d metals HSE06 missed the measured gap by 0.7 eV on average."}, "notes": ["The least direct gap is taken within one spin.", "HSE06's band edges were sought on its k-mesh, at points where the ground state's bands lie at or near their edges, and where its own levels pointed to a narrower gap. So a place that symmetry doesn't fix is usually taken from those bands, and is only rough.", "Coordinates of k are in the reciprocal axes of the conventional cell.", "The remaining notes are on the crystal's structure and ground state.", "r²SCAN leaves the 4f electron of trivalent Ce at the Fermi level, which can make an insulator a metal. A partly filled 4f shell has several states in r²SCAN, and a calculation can end in one that is up to 0.1 eV per atom above the lowest.", "Without a U, r²SCAN+rVV10 can turn an insulating oxide or halide with moments into a metal.", "r²SCAN+rVV10 can give a metal moments that are too large, or that the real one lacks, and can choose the wrong order."], "caution": "Some of these results are doubtful; see the notes after them.", "structure": {"cell": {"a": 19.344, "b": 4.111, "c": 8.221, "beta": 87.75}, "sites": [["Ag", "2a", 0, 0, 0], ["Ce", "4i", 0.3342, 0, 0.6971], ["Br", "4i", 0.0946, 0, 0.4908], ["Br", "4i", 0.159, 0, 0.0376], ["Br", "4i", 0.2798, 0, 0.3334], ["Br", "4i", 0.4885, 0, 0.7901]], "relaxed_in": "r²SCAN+rVV10", "starting_structure": "a calculated one from the Alexandria database"}, "values": {"band_gap_eV": 0.59, "gap_type": "indirect", "valence_top_at": "Γ", "conduction_bottom_at": "near k = (0.12, 0.46, −0.01)", "least_direct_gap_eV": 0.74, "least_direct_gap_at": "Γ", "sizes_of_the_largest_moments_within_atomic_spheres_μB": {"Ce": 0.98, "Br": 0.27, "Ag": 0.27}}, "ground_state": {"method": "r²SCAN+rVV10", "program": "dft", "energy_above_hull_meV_per_atom": 17, "band_gap_eV": 0.0, "magnetic_order": "ferromagnetic", "kind_of_order_is_decided_in_this_method": false}, "notes_on_the_results": {"notes": ["Both edges belong to the majority spin.", "HSE06's state is the lower of two that were found with the d or f orbitals filled differently, by 25 meV per atom.", "The structure was relaxed as a metal's, since r²SCAN+rVV10 leaves it no gap.", "The remaining notes are on the crystal's structure and ground state.", "The magnetic order is undecided, since the lowest states are too close to rank with confidence.", "The ground state's Fermi level lies about 0.2 eV below a gap of about 0.6 eV, with 1 hole between them for every 11 atoms."]}, "run_times": {"this_property": ["HSE06 single point with band energies (11 atoms, 64 k-points, bands at 10 k-points, spin-polarised): 18 min on 16 vCPUs (AMD EPYC).", "HSE06 single point with band energies, 2 runs (11 atoms, 64 k-points, spin-polarised): 15 min (bands at 7 k-points) and 15 min (bands at 10 k-points) on 32 vCPUs (AMD EPYC).", "PBEsol+U single point, 3 runs (11 atoms, 10 k-points, spin-polarised): 16 to 42 s each on 4 vCPUs (AMD EPYC), summing to 83 s.", "PBEsol+U search for the lowest filling of the orbitals (11 atoms, 10 k-points, spin-polarised, light settings): 2.5 min on 4 vCPUs (AMD EPYC).", "Together these used 21 vCPU-hours."]}}